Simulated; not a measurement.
{"step": "Al(N(CH3)3)* → Al* + N(CH3)3*", "face": "θ-CuAl₂(001)", "about": "Part of a network of reactions for the thermal atomic layer deposition of CuAl2 on itself. The slab was cut from the crystal at rev-vdW-DF2's lattice (a = 6.044, c = 4.870 Å), and is 7.1 Å thick, with its lowest 55% of atoms held and Al outermost. In rev-vdW-DF2 it had the lowest surface energy of 29 endings of 9 low-index faces that aren't polar, each in its smallest cell, at chemical potentials midway between those of the film's equilibria with its two neighbouring solids. In rev-vdW-DF2's tests of this slab with Cl, CO and an adatom, a finer k-mesh than the energies' moved an energy of adsorption by up to 0.07 eV (5.8%), a wider cell (where the site was the same) by 0.02 eV (1.8%), and more held layers by 0.10 eV (8.0%), where the percentages are of those energies' mean size. The film is taken to be this form of the crystal, though it may grow in another, or be amorphous.", "method": "Plane-wave PAW DFT in our DFT code. rev-vdW-DF2 made the structures and vibrations, from starts that learned potentials proposed, and r²SCAN+rVV10, optB88-vdW and RPBE are single points on those structures. optB88-vdW is close kin to rev-vdW-DF2, so their agreement shows little, and RPBE has no dispersion, so it binds large fragments too weakly. A star marks what is adsorbed. Each fragment is alone in its cell on a clean face, where a film that grows is crowded and rough. Energies are electronic, with no zero-point energy unless they say so. The slab is Al64Cu24, with its lowest 48 atoms held, in a cell of 1.46 nm² by 25 Å, with a dipole correction. Its k-mesh is 3×3 for structures and 3×3 for energies, which are extrapolated from a Gaussian smearing of 0.2 eV. Each energy had a search for lower electronic states. rev-vdW-DF2's also tested for a magnet, and the other methods have spin only where it found one. Wavenumbers are with the slab held still, so by the reduced mass the stretch of a bond to one of its atoms is too low, by up to about half where that atom is much the lighter. Reactants and products are each at their lowest found, and apart, from runs that aren't among those timed here. Atoms count as bonded within 1.22 times the sum of their covalent radii plus 0.1 Å, and hollows of different stacking aren't told apart.", "search": "The learned potential PET-MAD began 18 scans and 40 guesses with the bonds half made, and refined the lowest, which it also tried at 24 other places. Another learned potential climbed from 32 copies of the lowest tops. DFT tried 3 of the lowest paths, and a lower one may exist. Moves between sites and conformers are taken to be faster than the step. One calculator jumped between all these structures, which is the likely cause of any warning on its trajectory's energy.", "known_errors": ["Against 15 barriers of small molecules on Ru, Rh, Ir and NiAl, derived from measurements (three are those of functionals that match molecular beams, one of them RPBE), the mean absolute error was 0.41 eV (46% of the mean size) in rev-vdW-DF2, 0.50 (55%) in r²SCAN+rVV10, 0.35 (39%) in optB88-vdW and 0.16 (18%) in RPBE. On average rev-vdW-DF2 put the 7 from the gas 0.56 eV (77%) too low, the 5 splittings on the surface 0.29 eV (31%) too low and the 3 recombinations 0.28 eV (22%) too high. In rev-vdW-DF2, 29 differences between them of over 0.2 eV (0.87 on average) were 58% off, and 86% had the right sign. So rev-vdW-DF2 missed our pass mark (0.2 eV and 25%, with differences under 50% off and 85% right in sign). RPBE met it. Trends between faces are barely tested. No measured case had a halogen, a precursor or a large ligand, or was on Mo or a silicide.", "In all 26 whole reactions that were checked against tabulated enthalpies (of metal halides, carbonyls and RuO₄), all four methods put the way from the gaseous precursor to the film too far uphill, by a mean 1.6 to 1.9 eV a molecule (47% to 57% of the mean size). Their spread doesn't show this error, and how it's shared among the steps is unknown.", "A random 162 steps were searched again on PET-MAD alone, about three times as hard and from another seed. In rev-vdW-DF2 its top was over 0.1 eV lower (about 14% of a typical barrier) in 24, and that much higher in 11. Only 10 of the lower ones were converged saddles that lead to the products, and those were at most 0.5 eV lower.", "As a test of the program alone, VASP made r²SCAN+rVV10 single points on the same structures for 1099 steps of smaller fragments without spin. Its barriers differed from our DFT code's by a mean 0.004 eV (0.6% of their mean size), and by at most 0.03."], "outcome": "The top is a saddle that was converged on DFT's forces, with a negative curvature along its mode. DFT relaxations from its two sides gave the structures before and after it. Those could stop at 0.05 eV/Å, so either may be a shelf and no true minimum.", "top_above_the_reactants_eV": {"rev-vdW-DF2": 0.43, "r²SCAN+rVV10": 0.54, "optB88-vdW": 0.41, "RPBE": 0.45, "range": "0.13 eV, 28% of their mean size (0.13 eV without RPBE)"}, "reaction_energy_eV": {"rev-vdW-DF2": -0.18, "r²SCAN+rVV10": -0.17, "optB88-vdW": -0.19, "RPBE": 0.09, "range": "0.28 eV, 178% of their mean size (0.02 eV without RPBE)", "signs": "differ, but only by RPBE's"}, "rates": {"about": "By transition-state theory, at kT/h over the highest in free energy of the top and the two sides, with no tunnelling, diffusion or count of equivalent paths. Where two fragments meet, a constant is per site, and is to be multiplied by both coverages. The adsorbate's atoms vibrate harmonically on a rigid slab, with imaginary modes and those under 50 cm⁻¹ raised to that, which understates the entropy of what is loosely bound.", "°C": [200, 300, 400], "forward": {"rev-vdW-DF2_zero_point_change_to_the_top_eV": -0.06, "rev-vdW-DF2_prefactor_over_the_top_at_300_°C_per_s": "1.3e+13", "log10_rate_constant_per_s": {"rev-vdW-DF2": [9.2, 9.9, 10.4], "r²SCAN+rVV10": [8.0, 8.9, 9.6], "optB88-vdW": [9.4, 10.1, 10.5], "RPBE": [8.9, 9.7, 10.2], "range": [1.4, 1.2, 0.9], "range_without_RPBE": [1.4, 1.2, 0.9]}}, "backward": {"rev-vdW-DF2_zero_point_change_to_the_top_eV": -0.05, "rev-vdW-DF2_prefactor_over_the_top_at_300_°C_per_s": "3.7e+13", "log10_rate_constant_per_s": {"rev-vdW-DF2": [7.6, 8.7, 9.5], "r²SCAN+rVV10": [6.6, 7.8, 8.7], "optB88-vdW": [7.7, 8.8, 9.5], "RPBE": [10.3, 10.9, 11.3], "range": [3.7, 3.1, 2.6], "range_without_RPBE": [1.1, 1.0, 0.8]}}}, "in_rev-vdW-DF2": {"apart": {"Al(N(CH3)3)*": "Al to 4 Al and 1 Cu", "Al*": "Al to 4 Al and 1 Cu", "N(CH3)3*": "N to 1 Al"}, "along_the_path": {"before": {"eV_against_the_top_on_the_structures_mesh": -0.43, "parting_Al1–N6_Å": 2.15, "bonded": "Al to 4 Al and 1 Cu"}, "top": {"eV_against_the_top_on_the_structures_mesh": 0.0, "parting_Al1–N6_Å": 3.31, "bonded": "Al to 4 Al and 1 Cu"}, "after": {"eV_against_the_top_on_the_structures_mesh": -0.28, "parting_Al1–N6_Å": 3.7, "bonded": "Al to 4 Al and 1 Cu; N to 1 Al"}}, "at_the_top": {"bonds_to_the_slab_Å": {"Al1–Al(s)": [2.68, 2.68, 2.72, 2.72], "Al1–Cu(s)": [2.69]}, "own_bonds_Å": {"C2–N6": 1.46, "N6–C7": 1.45, "N6–C11": 1.46}, "bader_charge_e": 0.1, "bader_charges_e": {"Al1": 0.13, "C2": 0.33, "N6": -0.97, "C7": 0.33, "C11": 0.33}, "work_function_eV": {"clean": 4.06, "with_it": 3.83}, "d_band_centre_of_the_bonded_atoms_when_clean_eV": -3.8, "largest_move_of_a_slab_atom_Å": 0.24, "wavenumbers_cm-1": "41i 29 42 59 83 93 171 196 206 251 266 278 364 414 417 814 1026 1028 1034 1076 1078 1162 1255 1261 1384 1386 1417 1422 1423 1427 1441 1449 1454 2819 2823 2833 2944 2952 2966 2995 2997 3010", "structure_Å": "Al1 0.00 0.00 1.63; C2 1.17 1.29 4.72; H3 1.53 1.69 5.70; H4 0.07 1.23 4.76; H5 1.57 0.28 4.59; N6 1.58 2.14 3.61; C7 1.00 3.47 3.71; H8 1.32 4.00 4.64; H9 1.31 4.08 2.84; H10 -0.10 3.40 3.71; C11 3.03 2.19 3.49; H12 3.42 1.17 3.33; H13 3.51 2.62 4.40; H14 3.31 2.81 2.63; Cu(s) -0.01 -0.01 -1.05; Al(s) 0.96 2.05 0.13; Al(s) 2.03 -1.00 0.18; Al(s) -2.03 1.01 0.20; Al(s) -1.01 -2.05 0.15"}}, "run_times": ["a search for a fragment's poses with the learned potential PET-MAD (102 atoms): 771 s on 16 vCPUs (AMD EPYC).", "a search for a step's saddles with the learned potential PET-MAD (102 atoms): 1,436 s on 16 vCPUs (AMD EPYC).", "rev-vdW-DF2 search for a saddle and its ends in our DFT code, with the learned potential PET-MAD choosing the steps, 2 runs (102 atoms): 1,036 to 4,862 s each on 16 vCPUs (AMD EPYC).", "rev-vdW-DF2 relaxation of a slab in our DFT code (88 atoms): 45 s on 16 vCPUs (AMD EPYC).", "rev-vdW-DF2 single point on a slab in our DFT code, with a search for lower electronic states, 3 runs (88 to 102 atoms): 29 to 343 s each on 16 vCPUs (AMD EPYC).", "r²SCAN+rVV10 single point on a slab in our DFT code, with a search for lower electronic states, 2 runs (88 to 102 atoms): 112 to 195 s each on 16 vCPUs (AMD EPYC).", "optB88-vdW single point on a slab in our DFT code, with a search for lower electronic states, 2 runs (88 to 102 atoms): 32 to 62 s each on 16 vCPUs (AMD EPYC).", "RPBE single point on a slab in our DFT code, with a search for lower electronic states, 2 runs (88 to 102 atoms): 34 to 52 s each on 16 vCPUs (AMD EPYC).", "searches for saddles and their ends with a learned potential, and not DFT (102 atoms): 29 s on one shared H100.", "rev-vdW-DF2 force constants of an adsorbate by finite differences in our DFT code, 3 runs (102 atoms): 939 to 1,143 s each on 16 vCPUs (AMD EPYC)."]}